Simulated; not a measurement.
{"property": "binding of a point defect to a dislocation", "host": "BP", "host_structure": "zinc-blende", "dislocation": "30° Shockley partial", "burgers_vector": "1/6⟨112⟩, 1.85 Å long", "line": "⟨110⟩", "glide_plane": "{111}", "core": "B core", "form": "glide set, with its core atoms paired along the line", "defect": "Ge in place of B", "series": ["Substitutes for B, and its vacancy, at the 30° Shockley partial (B core) in BP, by defect", "Ge in place of B at the dislocations of BP, by dislocation"], "definition": "The defect's energy in the perfect crystal less that at its best place found at the core, each over the same cell without it, so that a positive value means attraction. The defect is defined by the atoms added and removed, and may take any shape. The main value has the Fermi level at the middle of each method's own gap, and on each side the charge that HSE06 makes stable there, among those found. The cores' own bands keep their filling.", "cell": "A periodic cell of 576 atoms, 12.8 Å long along the line, has two straight dislocations of opposite sign, joined by a ribbon of intrinsic stacking fault. Each lies 15 Å from the nearest other, and the cell was strained to cancel its mean stress, except along the line. The two cores are chemically unlike, and can carry opposite charges, which shifts each one's electrostatic potential. One dislocation takes the defect.", "method": "Plane-wave PAW DFT in our DFT code, at 0 K, with no vibrations or spin–orbit coupling. Every run has a cutoff of 330 eV (the middle of its fade, and below the program's default for many elements) and Gaussian smearing of 0.01 eV. r²SCAN relaxed the structures, at its own lattice. The values in HSE06 and a dielectric-dependent r²SCAN hybrid (11.4% exact exchange, which is 1/ε∞ in r²SCAN) are single points on those. Each supercell's energy follows our DFT code's search for lower electronic states, magnetic ones included. The reference is a perfect supercell of 576 atoms with the same length along the line. Forces are under 0.02 eV/Å, at the k-point (¼, ¼, ¼). Charged cells have Kumagai and Oba's correction, with r²SCAN's static permittivity (a mean of 8.8), and the two cells are aligned by the potential at the atoms farthest from the cores. A charge counts only where our own test finds its carriers bound to the defect, and not spread through the cell or along a core. A carrier that only a hybrid's own relaxation would trap is missed.", "search": "At the core the learned potential PET-MAD made 62 relaxations, from unlike sites and from random leaps. At each charge of the main search another learned potential relaxed 40 starts. DFT relaxed 9 structures: the lowest of those and some sites picked for their strain or bonding, and at other charges its own lowest and some with a bond opened. The perfect crystal was searched likewise, with 3 in DFT.", "known_errors": "This kind of calculation missed its small check against measurements. In Si, r²SCAN binds neutral O 44% and neutral B 90% more strongly than measured, and neutral Au 53% more weakly, though measurements average over sites. A weaker check of sites, mostly against images of nitride alloys, passed with 9 of 10: in eight cases in GaN, AlN and diamond (four from one experiment) r²SCAN puts the solute on the observed side of the core, as its size alone would, and in GaN it picks the dislocation that gathers more Al, but not the one that gathers more Mg. Binding energies in other hosts, and the charge levels, are unchecked. In 15 repeats, a cell with 1.8 times the atoms changed r²SCAN's binding by 0.025 eV (3%) on average, and by up to 0.08 eV (20%) for a charged dopant in GaAs. In 5, a longer line changed it by 0.016 eV (1%) on average. In 29 random cases, two searches from different seeds, one twice as wide and neither with exchanges of atoms, gave main values within 0.05 eV in 25. For a vacancy and an interstitial in SiC they differed by 0.6 and 0.7 eV (19 and 66%). In 6 cases the energy at some charge differed by over 0.1 eV, so the other charges and the levels are less sure. On 67 bindings in 14 semiconductors, r²SCAN in VASP differed by 0.024 eV (2%) on average, and at most by 0.18 eV (43%), for Cu in InP. That leaves out five in which VASP ended in another spin state, and those in which it gave no value. In 58 tests of r²SCAN, PBEsol and RPBE on small cells, these settings gave forces within 0.5% of those at 600 eV with the default cores.", "doubts": ["A charged defect's binding here includes the electrostatic potential of a charged line, which depends on the distance to the other core, and in a real crystal on its screening."], "charge": {"at_the_core": 1, "in_the_perfect_crystal": 1}, "binding_energy_eV": {"r²SCAN": 1.14, "HSE06": 1.16, "dielectric-dependent r²SCAN hybrid": 1.16}, "agreement": "All find attraction. They span 0.02 eV, or 2% of their mean size.", "by_charge": {"+1": {"r²SCAN at the core": "1 B + 3 P at 2.10–2.25 Å, 0.0 μB", "r²SCAN in the perfect crystal": "4 P at 2.21 Å, 0.0 μB", "binding_eV": {"r²SCAN": 1.14, "HSE06": 1.16}}, "0": {"r²SCAN at the core": "changes the other dislocation's bonds, probably by passing carriers to it", "r²SCAN in the perfect crystal": "leaves electrons in a band"}, "−1": {"r²SCAN at the core": "changes the other dislocation's bonds, probably by passing carriers to it", "r²SCAN in the perfect crystal": "leaves electrons in a band"}}, "charge_levels": {"about": "Transitions between the charges that count, in eV above the perfect crystal's valence edge, so with no shallow, hydrogen-like ones. HSE06 has only the charges that r²SCAN makes stable, or nearly so, in or near its gap, at the core or in the crystal. The core's are given only within the window in which the clean core stays neutral, as judged by the clean array's bands and by opening a bond to trap two carriers.", "r²SCAN": {"crystal's_gap": 1.42, "in_the_perfect_crystal": "none found", "window": [0.15, 1.15], "at_the_core": "none found", "binding_eV_with_the_Fermi_level_at_the_window's_ends": [1.14, 1.14]}, "HSE06": {"crystal's_gap": 1.96, "in_the_perfect_crystal": "none found", "window": [0.16, 1.69], "at_the_core": "none found", "binding_eV_with_the_Fermi_level_at_the_window's_ends": [1.16, 1.16]}}, "by_place": {"about": "r²SCAN's binding at each unlike place that it relaxed, with the charge +1 there and in the perfect crystal.", "columns": ["x from the core's middle (Å)", "y", "the clean site's volume (% over the crystal's)", "nearest atoms", "binding (eV)"], "rows": [[0.1, 0.6, -3.9, "1 B + 3 P at 2.10–2.25 Å", 1.14], [0.1, 0.6, -3.3, "1 B + 3 P at 2.10–2.25 Å", 1.11], [1.5, -2.2, 6.6, "4 P at 2.23–2.26 Å", 0.93], [-8.2, 8.3, 0.0, "4 P at 2.20–2.21 Å", 0.01, "between the dislocations"], [-0.8, 3.2, -6.2, "4 P at 2.16–2.20 Å", -0.2]]}, "structures_in_r²SCAN": {"about": "Of the main states. Atoms are given in Å from the guest, with z along the line, and at the core y normal to {111}. The crystal's nearest neighbours are 1.96 Å apart. A Löwdin charge depends on its basis, and suits only a comparison of the two places.", "clean_core": {"period_ang": 6.42, "in_6.42_ang_of_line": {"rings_of_3_4_5_or_7_atoms": {"5": 3}, "atoms_without_their_four_usual_neighbours": {"B bonded to 1 B and 3 P": 2}}, "shortest_and_longest_bonds_ang": {"B–P": [1.9, 2.07], "B–B": [1.89, 1.89]}, "least_and_greatest_bond_angle_deg": [88, 128]}, "at_the_core": {"ang_from_the_core's_middle": 0.6, "side": "the extra half-plane's (compressed)", "clean_site's_Voronoi_volume_percent_over_the_crystal's": -3.9, "clean_site's_neighbours": {"B": 1, "P": 3}, "electron's_potential_energy_at_the_clean_site_over_the_far_atoms'_eV": 0.74, "nearest_atoms": "1 B + 3 P at 2.10–2.25 Å", "ang_off_its_site": 0.06, "host_atoms_that_moved_over_0.3_bonds": 0, "Lowdin_charge_e": 0.31, "moment_added_to_the_cell_muB": 0.0, "charge_correction_eV": 0.1, "atoms": ["Ge 0.00 0.00 0.00", "B -0.04 0.04 -2.10", "P 1.94 -0.90 0.37", "P -0.01 2.11 0.71", "P -1.81 -0.86 1.02", "B -2.72 -0.14 -0.63", "P -1.75 -0.77 -2.22", "B -0.96 2.65 -0.87", "B 2.71 -0.15 -1.24", "P -0.03 1.94 -2.46", "B 1.48 -2.81 0.09", "B 1.85 2.58 0.58", "P 1.60 -0.78 -2.79", "B 2.58 -0.12 2.07", "P -2.75 1.85 -0.72", "P -0.49 -3.36 -0.22", "B -1.53 -2.78 1.30", "P 2.72 1.85 -1.06"]}, "in_the_perfect_crystal": {"nearest_atoms": "4 P at 2.21 Å", "ang_off_its_site": 0.0, "host_atoms_that_moved_over_0.3_bonds": 0, "Lowdin_charge_e": 0.22, "moment_added_to_the_cell_muB": 0.0, "charge_correction_eV": 0.1, "atoms": ["Ge 0.00 0.00 0.00", "P 1.04 -0.74 -1.80", "P 1.04 -0.74 1.80", "P -2.08 -0.74 0.00", "P 0.00 2.21 0.00", "B 0.00 0.00 -3.26", "B 0.00 0.00 3.26", "B -2.83 0.00 1.64", "B -2.83 0.00 -1.64", "B -0.94 2.67 1.64", "B -0.94 2.67 -1.64", "B -1.88 -2.67 0.00", "B 1.89 2.67 0.00", "B 2.84 0.00 -1.63", "B 2.84 0.00 1.63", "B 0.94 -2.67 -1.63", "B 0.94 -2.67 1.63"]}}, "run_times": ["r²SCAN relaxation of the host alone in the dipole's cell, with a search for lower electronic states, in our DFT code (576 atoms): 23 s on one H100.", "a search of a defect's sites and shapes, with the learned potential PET-MAD, 2 runs (576 atoms): 227 to 371 s each on 16 vCPUs (AMD EPYC 9755).", "r²SCAN relaxation of the defect in the dipole's cell, with a search for lower electronic states, in our DFT code, 9 runs (576 atoms): 19 to 53 s each on one H100.", "relaxations with a learned potential, and not DFT, 6 runs (576 atoms): 4 to 6 s each on one shared H100.", "HSE06 single point of the defect in the dipole's cell, with a search for lower electronic states, in our DFT code (576 atoms): 33 s on one H100.", "HSE06 single point of the host alone in the dipole's cell, with a search for lower electronic states, in our DFT code (576 atoms): 33 s on one H100.", "r²SCAN relaxation of carriers that the clean core traps, in the dipole's cell, with a search for lower electronic states, in our DFT code, 2 runs (576 atoms): 23 to 29 s each on one H100.", "dielectric-dependent r²SCAN hybrid single point of the defect in the dipole's cell, with a search for lower electronic states, in our DFT code (576 atoms): 42 s on one H100.", "dielectric-dependent r²SCAN hybrid single point of the host alone in the dipole's cell, with a search for lower electronic states, in our DFT code (576 atoms): 44 s on one H100.", "r²SCAN relaxation of the host alone in the perfect supercell, with a search for lower electronic states, in our DFT code (576 atoms): 20 s on one H100.", "r²SCAN relaxation of the defect in the perfect supercell, with a search for lower electronic states, in our DFT code, 3 runs (576 atoms): 19 to 36 s each on one H100.", "HSE06 single point of the defect in the perfect supercell, with a search for lower electronic states, in our DFT code (576 atoms): 33 s on one H100.", "HSE06 single point of the host alone in the perfect supercell, with a search for lower electronic states, in our DFT code (576 atoms): 32 s on one H100.", "dielectric-dependent r²SCAN hybrid single point of the defect in the perfect supercell, with a search for lower electronic states, in our DFT code (576 atoms): 42 s on one H100.", "dielectric-dependent r²SCAN hybrid single point of the host alone in the perfect supercell, with a search for lower electronic states, in our DFT code (576 atoms): 41 s on one H100."]}